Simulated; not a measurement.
{"formula": "AgCo2F12", "space_group": "P-1", "property": "relaxed structure and formation energy", "method": {"name": "r²SCAN+U+rVV10 (U = 2.3 eV on Co)", "program": "dft", "known_error": "On oxides and halides with a U in our tests, it missed measured formation enthalpies by 0.03 eV per atom and volumes by 2% on average; but in 131 F-rich crystals, r²SCAN+rVV10, mostly without a U, made every volume smaller than the measured one, by 6% on average. Its competing phases and elements may have used any of our builds. Put on one zero, their energies agreed within 0.13 meV per atom in nine of ten, but about one magnetic run in fifty ended in another state."}, "notes": ["The hull is built from a list of measured and predicted phases of these elements, in the same method. Most of those were relaxed by a learned potential and then loosely by DFT, which in a few left the potential's cell as it was.", "The energies of the metals with a U, and of O₂, F₂ and Cl₂, each have a shift that is fitted to measured formation enthalpies.", "In our tests on fluorides of Cr and Co, the method favoured the metal's higher valence by about 0.2 eV per metal atom, which bears on the energy above the hull.", "A label such as F1 counts that element's sites, in the structure's order.", "The formation energy is relative to fcc Ag, Co's fitted energy and F₂'s fitted energy.", "Our list of phases has no other structure of this formula, so none was compared.", "r²SCAN+U+rVV10 can choose the wrong magnetic order, or give one to a crystal that really has none."], "caution": "Some of these results are doubtful; see the notes after them.", "structure": {"cell": {"a": 4.77, "b": 5.219, "c": 8.527, "alpha": 75.63, "beta": 89.27, "gamma": 62.56}, "sites": [["Ag", "1a", 0, 0, 0], ["Co", "2i", 0.2184, 0.5237, 0.7142], ["F", "2i", 0.1845, 0.2503, 0.2796], ["F", "2i", 0.1989, 0.2536, 0.9435], ["F", "2i", 0.1975, 0.261, 0.6302], ["F", "2i", 0.28, 0.741, 0.8748], ["F", "2i", 0.2974, 0.7469, 0.5526], ["F", "2i", 0.3514, 0.7173, 0.2037]], "relaxed_in": "r²SCAN+U+rVV10 (U = 2.3 eV on Co)", "before_relaxation": {"source": "a guess, made by putting other elements into another crystal's structure, and relaxing or resizing it with learned potentials", "space_group": "P-1", "cell": {"a": 5.093, "b": 5.213, "c": 8.636, "alpha": 76.5, "beta": 86.72, "gamma": 64.91}, "sites": [["Ag", "1a", 0, 0, 0], ["Co", "2i", 0.2558, 0.4903, 0.7525], ["F", "2i", 0.1132, 0.3047, 0.2596], ["F", "2i", 0.2162, 0.2533, 0.945], ["F", "2i", 0.2326, 0.2555, 0.6499], ["F", "2i", 0.293, 0.7262, 0.8778], ["F", "2i", 0.3141, 0.7124, 0.5876], ["F", "2i", 0.3667, 0.7194, 0.2108]]}}, "values": {"formation_energy_eV_per_atom": -1.387, "energy_above_hull_meV_per_atom": 49, "band_gap_eV": 0.78, "gap_is_direct": false, "least_direct_gap_eV": 0.93, "density_g_per_cm3": 4.16, "volume_Å3_per_atom": 12.08, "magnetic_order": "ferrimagnetic", "kind_of_order_is_decided_in_this_method": false, "net_moment_μB_per_formula_unit": 9.0, "dimensions_of_bonding": 2, "is_polar": false, "nearest_neighbours_Å": {"Co–F": 1.73, "Ag–F": 1.93}, "neighbours": {"Ag": "6 F (2 at 1.93, 2 at 1.94 and 2 at 2.13 Å) [AgF₆ octahedron, uneven bonds, angles 87 to 93°]", "Co": "6 F at 1.73 to 2.14 Å [CoF₆ octahedron, uneven bonds, angles 77 to 103°]", "F1, F3 and F5": "1 Co at 1.73 to 1.74 Å", "F2 and F4": "1 Ag at 1.93 to 1.94 Å and 1 Co at 2.08 to 2.14 Å (Ag–F–Co 132 to 134°)", "F6": "1 Co at 1.87 Å and 1 Ag at 2.13 Å (Co–F–Ag 149°)"}, "shortest_distances_of_other_pairs_Å": {"Ag–Co": 3.71}, "lowest_mixture_of_other_formulas": [{"formula": "CoF3", "space_group": "C2/c", "share_of_atoms": 0.533, "formation_energy_eV_per_atom": -2.114}, {"formula": "AgF3", "space_group": "P6_122", "share_of_atoms": 0.267, "formation_energy_eV_per_atom": -1.155, "structure_is_from": "the Materials Project"}, {"formula": "F2", "share_of_atoms": 0.2}], "energy_above_that_mixture_meV_per_atom": 49}, "notes_on_the_results": {"notes": ["DFT reaches this structure both by itself and after a learned potential has taken the relaxation's first steps. No distortion of lower symmetry was looked for, except any that an order of spins or orbitals brings, so the crystal may be unstable against one.", "Through its 6 F, Ag shares corners with 6 Co. Through its 6 F, Co shares corners with 3 Ag.", "The strongest bonds, judged by their lengths, form layers, and the shortest contact between those is F–F at 2.77 Å.", "The magnetic order is undecided, since the lowest states are too close to rank with confidence.", "The gap depends on the order: in r²SCAN+U+rVV10 and on the same k-points, another state, with opposed spins and no net moment, has a gap that is 0.07 eV wider.", "Occupations of the d shells' natural orbitals, out of 1 for each spin, with U = 2.3 eV on Co: Co, majority 0.99 × 4, 0.96 and minority 0.39, 0.38, 0.32, 0.30, 0.29.", "The band gap runs from the top of the valence bands at the zone-boundary point k = (0.5, 0, −0.5) in the minority spin to the bottom of the conduction bands at the zone-boundary point k = (0.5, 0, −0.5) in the other. The least direct gap within one spin lies at the zone-boundary point k = (0.5, 0, −0.5). Here k is in the reciprocal axes of the conventional cell.", "The crystal has moments on Ag, which has no U, and in our tests on such compounds the gap in r²SCAN+U+rVV10 was typically a third of HSE06's."]}, "run_times": {"relaxation_and_ground_state": ["The learned potential PET-OMat, first guess at the structure, which DFT may not use (15 atoms): 11 s on 4 vCPUs (Intel Xeon).", "r²SCAN+U+rVV10 single point, 91 runs: from 6 s (15 atoms, 48 k-points, spin-polarised) to 43 s (30 atoms, 63 k-points, spin-polarised, light settings) on 16 vCPUs, summing to 32 min.", "r²SCAN+U+rVV10 search for the lowest filling of the orbitals, 4 runs (15 atoms, 18 k-points, spin-polarised, light settings): 2.5 to 9.1 min each on 4 vCPUs (AMD EPYC), summing to 24 min.", "r²SCAN+U+rVV10 relaxation, 25 runs (spin-polarised): from 13 s (15 atoms, 108 k-points, 2 steps) to 2.4 min (15 atoms, 600 k-points, 2 steps) on 16 vCPUs, summing to 22 min.", "r²SCAN+U+rVV10 single point, 7 runs (spin-polarised, light settings): from 18 s to 40 s (both of those: 15 atoms, 168 k-points) on 16 vCPUs (AMD EPYC), summing to 3.8 min.", "r²SCAN+U+rVV10 single point with band energies, 2 runs (15 atoms, 224 k-points, spin-polarised): 16 s (bands at 38 k-points) and 25 s (bands at 366 k-points) on 16 vCPUs (AMD EPYC).", "Together these used 17 vCPU-hours."]}}